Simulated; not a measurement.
{"material": "amorphous SiO₂/largely crystalline HfO₂ with an oxide layer of 75% Sn and 25% C", "family": "dipole layers between amorphous silica and largely crystalline hafnia", "design": {"dopant": "C", "codopant": "Sn", "share": 75}, "added_cations_1e14_per_cm2": {"C": 1.81, "Sn": 5.44}, "method": "Learned potentials made this structure. NEP89 quenched the two films, and PET-MAD relaxed them, and then, with every mass set to 25 u, melted the middle of the stack at 5000 K, held it at 3200 K for 4.5 ps, cooled it to 1400 K in 9 ps and then to 100 K, and relaxed it. r²SCAN at 500 eV (PAW, Γ point, dipole correction) then relaxed it for up to 12 steps, towards 0.12 eV/Å. Atoms tagged 0 stayed where the potentials put them, and those tagged 2 moved as one body. The undoped stacks' and crystalline oxides' values were calculated beforehand in the DFT code, with the same PAW files. A threshold shift is the vacuum step of a blank, which is the same stack with a layer of HfO₂, less this stack's. In trials with C alone, no chain of bonds joined the silica to the hafnia in 12 of 16 cells. The shift of such a cell is that of two separate faces with the oxide between them, and not of a bonded gate stack. About half of the carbon was free CO₂.", "check_against_measurements": "This method missed its check: for six elements, differences between mean shifts were 0.32 V off, where 0.25 was allowed and predicting no change gives 0.44. That supports a large change's direction, and not its size. The other quantities are unchecked. No measured shift was compared for C. No measured shift was compared for Sn.", "limits": "There is no silicon channel, gate metal or fixed charge, and the layer was put at the interface by hand. The potentials have no explicit long-range electrostatics. PET-MAD's energies favour large dipoles more than r²SCAN's do, so it probably exaggerates differences between layers. The slab's free faces can set its gap. The melt's height is fixed by an assumed volume for each oxide, which the added thickness mostly repeats.", "note": "This is one small glass. Its step scatters from glass to glass by 0.6 to 1.2 V, depending on the layer, so only the mean of many is a prediction. A state's shares are as the DFT code divides it among the atoms, and another division would give other shares.", "zero_of_the_shifts": "The blank only adds HfO₂ to HfO₂, which should shift nothing, yet its vacuum step lies 0.26 ± 0.05 V from that of the stack with no layer, for an unknown cause. So the zero of these shifts is unsure by about that much, and those from the blank were mostly more negative than the measured ones. This layer's mean shift is negative from the blank and positive from the stack with no layer, so the calculation doesn't show which way it moves a threshold.", "threshold_shift_of_all_cells_V": {"mean": -0.036, "standard_error": 0.083, "cells": 109, "mean_from_the_stack_with_no_layer": 0.243}, "r2SCAN": {"vacuum_step_hafnia_less_silica_eV": -2.279, "slab_gap_eV": 3.017, "highest_filled_state_shares": {"O": 0.95, "Si": 0.03, "Hf": 0.0, "Sn": 0.02, "C": 0.0}, "lowest_empty_state_shares": {"O": 0.57, "Si": 0.01, "Hf": 0.06, "Sn": 0.36, "C": 0.0}, "threshold_shift_V": 0.687, "largest_force_left_eV_per_angstrom": 0.077, "dopants": {"C": {"effective_coordination_number": 2.48, "oxygen_bond_angstrom": 1.224, "share_of_its_oxygens_on_Si": 0.0, "share_of_its_oxygens_on_Hf": 0.4}, "Sn": {"effective_coordination_number": 4.93, "oxygen_bond_angstrom": 2.031, "share_of_its_oxygens_on_Si": 0.08, "share_of_its_oxygens_on_Hf": 0.76}}, "Si_O_Si_bridges": 47, "oxygens_on_one_Si": 2, "O_O_bonds": 0}, "structure_from_the_learned_potentials": {"cell_angstrom": [10.5, 10.5, 30.0], "elements": "O O O Si O O Si O O Si Si Si O O Si Si O Si O Si O Si Si Si O O Si O Si O O O Si Si O O Si O O Si O O Si O O O O O O O O O O Si O Si Si O O Si O O O O O O O O Si O O O O O O O Hf Hf Hf Hf Hf Hf O Hf O Hf O O O O Hf O Hf O O O Hf O O Hf O O O O O O Hf Hf O O O O Hf Hf O O O O O O O O O O Hf O O O O O Hf Hf Hf Hf O Hf O Hf O O O O O Hf O Sn O O O Sn O Sn C O O C Sn O O O O Sn O O O O Sn O", "tags": "100100001000001110111101111100100010100001000010111100110001100001110101211222212111111212221122221122111111212121212111212221212211222212121221111111111111111111111111", "positions_angstrom": [[1.55, 10.228, 12.854], [1.394, 6.51, 7.63], [8.62, 4.161, 5.372], [0.418, 6.579, 11.23], [8.257, 10.079, 8.912], [5.277, 7.773, 5.844], [3.845, 8.242, 6.412], [9.301, 0.424, 6.811], [5.109, 8.368, 10.326], [4.896, 7.31, 9.123], [1.675, 0.043, 8.998], [8.517, 4.153, 8.5], [9.757, 8.275, 7.544], [2.667, 0.768, 7.961], [8.408, 9.966, 10.573], [7.036, 2.247, 11.238], [5.7, 2.404, 12.16], [6.628, 7.547, 6.698], [4.24, 5.971, 9.787], [2.792, 0.224, 11.985], [4.046, 2.274, 10.114], [7.448, 7.538, 12.41], [4.367, 3.67, 6.415], [4.718, 8.331, 11.911], [9.929, 10.077, 11.192], [9.838, 5.503, 11.801], [8.368, 4.945, 11.394], [0.527, 7.888, 12.185], [2.022, 5.938, 6.247], [6.277, 7.185, 8.265], [7.921, 8.527, 11.175], [3.202, 4.806, 6.281], [3.911, 0.792, 6.95], [8.727, 9.536, 7.462], [6.549, 2.576, 9.708], [3.847, 7.892, 8.016], [0.175, 9.446, 12.507], [3.892, 2.138, 5.992], [4.679, 3.568, 8.004], [0.535, 7.675, 8.35], [0.061, 2.708, 6.541], [8.089, 3.377, 11.752], [7.195, 4.681, 6.043], [7.486, 8.92, 6.63], [1.434, 8.998, 8.594], [0.747, 5.16, 5.53], [9.883, 9.758, 13.897], [3.81, 9.864, 6.17], [10.489, 7.103, 9.758], [7.598, 0.729, 11.221], [6.008, 8.143, 12.852], [3.156, 1.743, 12.433], [7.202, 4.192, 7.581], [10.064, 4.243, 6.192], [7.23, 5.996, 11.88], [3.424, 5.743, 11.192], [5.148, 2.332, 8.933], [7.341, 6.294, 5.982], [0.371, 0.977, 8.797], [4.185, 2.73, 11.667], [2.325, 0.099, 10.452], [2.702, 7.331, 5.658], [9.688, 4.899, 7.643], [8.979, 2.593, 8.617], [5.714, 4.137, 5.565], [1.82, 5.784, 11.052], [3.836, 4.307, 11.835], [8.283, 5.006, 9.796], [9.943, 1.676, 7.665], [3.794, 7.013, 12.132], [5.21, 1.019, 7.946], [4.034, 9.735, 12.278], [9.96, 0.861, 24.628], [1.183, 1.717, 18.975], [4.985, 4.686, 14.772], [1.211, 3.254, 22.612], [2.963, 4.671, 23.093], [1.211, 2.009, 24.2], [8.217, 7.253, 24.203], [10.017, 0.428, 19.294], [6.463, 4.672, 23.092], [6.344, 0.38, 19.201], [2.934, 1.903, 20.793], [8.163, 8.324, 20.477], [4.685, 1.553, 18.984], [8.184, 1.394, 16.703], [8.216, 1.765, 18.693], [8.222, 8.503, 22.62], [8.25, 9.73, 19.051], [1.212, 5.782, 22.812], [9.964, 9.918, 23.106], [1.214, 8.503, 22.619], [1.238, 3.095, 20.506], [8.147, 4.544, 19.057], [9.967, 8.55, 24.582], [2.962, 8.552, 24.576], [8.212, 2.006, 24.198], [2.96, 3.304, 24.568], [1.737, 8.447, 15.856], [6.411, 5.667, 19.437], [9.961, 3.302, 24.573], [4.712, 0.533, 22.809], [7.611, 7.249, 18.715], [9.935, 0.45, 16.924], [6.423, 9.626, 20.888], [6.461, 7.074, 20.917], [4.668, 8.18, 20.525], [3.155, 5.56, 19.022], [4.714, 5.786, 22.804], [9.945, 9.624, 20.986], [6.46, 3.303, 24.564], [9.891, 1.874, 20.709], [2.96, 9.92, 23.102], [8.197, 3.033, 20.505], [2.967, 6.109, 24.621], [6.494, 4.366, 21.018], [8.214, 0.53, 22.813], [8.06, 3.497, 16.471], [4.817, 6.843, 18.945], [6.516, 1.85, 20.664], [2.962, 0.863, 24.624], [4.691, 9.485, 18.944], [1.21, 0.531, 22.815], [4.71, 3.26, 22.609], [6.462, 9.921, 23.101], [6.786, 0.071, 17.074], [6.464, 6.11, 24.62], [0.358, 6.322, 14.761], [8.218, 3.254, 22.611], [8.215, 5.783, 22.809], [7.06, 8.218, 17.008], [2.875, 0.524, 19.22], [4.711, 2.009, 24.194], [4.715, 7.256, 24.199], [9.963, 6.108, 24.625], [9.964, 4.669, 23.097], [2.803, 5.105, 17.072], [1.214, 7.254, 24.204], [2.911, 0.148, 17.239], [6.465, 8.552, 24.573], [2.963, 9.641, 20.917], [4.713, 8.508, 22.617], [6.46, 0.863, 24.622], [1.279, 8.316, 20.505], [8.31, 2.194, 14.74], [4.693, 2.96, 20.535], [1.12, 9.669, 19.06], [7.192, 6.499, 16.113], [3.035, 4.386, 20.896], [9.891, 5.511, 19.126], [1.202, 4.676, 19.177], [8.943, 6.369, 15.242], [8.303, 3.413, 15.196], [8.977, 8.374, 16.224], [5.152, 8.257, 16.415], [4.222, 5.544, 14.804], [1.461, 6.348, 16.39], [2.284, 7.394, 18.119], [2.872, 7.073, 20.607], [9.903, 4.403, 20.957], [10.103, 5.988, 17.214], [3.448, 8.799, 17.121], [10.011, 7.206, 20.166], [8.447, 7.445, 13.632], [3.444, 6.418, 14.796], [8.577, 4.417, 14.481], [0.036, 9.453, 15.708], [4.858, 4.335, 19.015]]}, "structure_after_r2SCAN": {"cell_angstrom": [10.5, 10.5, 30.0], "elements": "O O O Si O O Si O O Si Si Si O O Si Si O Si O Si O Si Si Si O O Si O Si O O O Si Si O O Si O O Si O O Si O O O O O O O O O O Si O Si Si O O Si O O O O O O O O Si O O O O O O O Hf Hf Hf Hf Hf Hf O Hf O Hf O O O O Hf O Hf O O O Hf O O Hf O O O O O O Hf Hf O O O O Hf Hf O O O O O O O O O O Hf O O O O O Hf Hf Hf Hf O Hf O Hf O O O O O Hf O Sn O O O Sn O Sn C O O C Sn O O O O Sn O O O O Sn O", "tags": "100100001000001110111101111100100010100001000010111100110001100001110101211222212111111212221122221122111111212121212111212221212211222212121221111111111111111111111111", "positions_angstrom": [[1.469, 10.263, 12.885], [1.394, 6.51, 7.63], [8.62, 4.161, 5.372], [0.393, 6.596, 11.247], [8.257, 10.079, 8.912], [5.277, 7.773, 5.844], [3.845, 8.242, 6.412], [9.301, 0.424, 6.811], [5.068, 8.372, 10.336], [4.896, 7.31, 9.123], [1.675, 0.043, 8.998], [8.517, 4.153, 8.5], [9.757, 8.275, 7.544], [2.667, 0.768, 7.961], [8.388, 9.977, 10.563], [7.02, 2.254, 11.238], [5.68, 2.396, 12.159], [6.628, 7.547, 6.698], [4.228, 5.976, 9.796], [2.728, 0.218, 12.007], [4.041, 2.252, 10.109], [7.391, 7.555, 12.371], [4.367, 3.67, 6.415], [4.667, 8.323, 11.917], [9.909, 10.071, 11.172], [9.795, 5.527, 11.802], [8.333, 4.963, 11.378], [0.48, 7.897, 12.227], [2.022, 5.938, 6.247], [6.277, 7.185, 8.265], [7.894, 8.536, 11.157], [3.202, 4.806, 6.281], [3.911, 0.792, 6.95], [8.727, 9.536, 7.462], [6.543, 2.586, 9.71], [3.847, 7.892, 8.016], [0.113, 9.46, 12.513], [3.892, 2.138, 5.992], [4.679, 3.568, 8.004], [0.535, 7.675, 8.35], [0.061, 2.708, 6.541], [8.066, 3.395, 11.743], [7.195, 4.681, 6.043], [7.486, 8.92, 6.63], [1.434, 8.998, 8.594], [0.747, 5.16, 5.53], [9.729, 9.805, 13.847], [3.81, 9.864, 6.17], [10.494, 7.117, 9.768], [7.585, 0.737, 11.225], [5.973, 8.185, 12.841], [3.137, 1.729, 12.439], [7.202, 4.192, 7.581], [10.064, 4.243, 6.192], [7.179, 6.013, 11.844], [3.407, 5.733, 11.195], [5.148, 2.332, 8.933], [7.341, 6.294, 5.982], [0.371, 0.977, 8.797], [4.164, 2.71, 11.659], [2.288, 0.091, 10.47], [2.702, 7.331, 5.658], [9.688, 4.899, 7.643], [8.979, 2.593, 8.617], [5.714, 4.137, 5.565], [1.8, 5.805, 11.089], [3.802, 4.285, 11.819], [8.27, 5.02, 9.784], [9.943, 1.676, 7.665], [3.8, 6.974, 12.167], [5.21, 1.019, 7.946], [3.94, 9.696, 12.311], [9.378, 0.804, 24.619], [0.611, 1.664, 18.976], [4.619, 4.618, 14.883], [0.629, 3.198, 22.603], [2.382, 4.615, 23.085], [0.629, 1.952, 24.191], [7.635, 7.197, 24.194], [9.445, 0.386, 19.292], [5.881, 4.616, 23.084], [5.77, 0.336, 19.165], [2.367, 1.846, 20.771], [7.582, 8.285, 20.462], [4.104, 1.496, 18.961], [7.672, 1.359, 16.683], [7.677, 1.735, 18.684], [7.64, 8.446, 22.612], [7.691, 9.697, 19.05], [0.631, 5.725, 22.804], [9.382, 9.861, 23.097], [0.632, 8.447, 22.611], [0.664, 3.039, 20.499], [7.589, 4.528, 19.05], [9.385, 8.493, 24.574], [2.38, 8.495, 24.567], [7.63, 1.95, 24.189], [2.378, 3.248, 24.56], [1.265, 8.361, 15.79], [5.848, 5.634, 19.443], [9.379, 3.246, 24.565], [4.13, 0.477, 22.801], [7.015, 7.234, 18.682], [9.424, 0.438, 16.916], [5.835, 9.582, 20.857], [5.904, 7.028, 20.921], [4.085, 8.136, 20.512], [2.608, 5.494, 19.014], [4.132, 5.729, 22.796], [9.369, 9.578, 20.982], [5.878, 3.246, 24.555], [9.317, 1.827, 20.715], [2.378, 9.863, 23.094], [7.632, 2.992, 20.484], [2.385, 6.052, 24.613], [5.927, 4.315, 21.011], [7.632, 0.473, 22.805], [7.751, 3.479, 16.501], [4.252, 6.785, 18.971], [5.942, 1.812, 20.627], [2.38, 0.807, 24.616], [4.106, 9.431, 18.916], [0.628, 0.475, 22.806], [4.128, 3.203, 22.601], [5.88, 9.864, 23.093], [6.267, 0.039, 17.069], [5.882, 6.053, 24.612], [-0.03, 6.03, 14.768], [7.636, 3.198, 22.603], [7.633, 5.726, 22.801], [6.602, 8.188, 16.939], [2.295, 0.462, 19.19], [4.129, 1.953, 24.185], [4.133, 7.199, 24.191], [9.381, 6.051, 24.617], [9.382, 4.613, 23.089], [2.292, 4.976, 17.099], [0.632, 7.198, 24.196], [2.309, 0.063, 17.203], [5.883, 8.495, 24.565], [2.384, 9.593, 20.904], [4.131, 8.451, 22.609], [5.878, 0.806, 24.614], [0.686, 8.274, 20.517], [7.713, 2.182, 14.743], [4.123, 2.9, 20.525], [0.536, 9.599, 19.044], [6.772, 6.507, 16.008], [2.464, 4.325, 20.89], [9.342, 5.47, 19.098], [0.638, 4.62, 19.174], [8.566, 6.309, 15.231], [7.852, 3.395, 15.204], [8.547, 8.393, 16.184], [4.68, 8.231, 16.379], [3.818, 5.443, 14.858], [1.014, 6.266, 16.38], [1.819, 7.327, 18.043], [2.268, 7.032, 20.572], [9.332, 4.358, 20.938], [9.631, 6.032, 17.229], [2.962, 8.749, 17.07], [9.424, 7.157, 20.158], [8.359, 7.445, 13.622], [3.0, 6.28, 14.796], [8.1, 4.388, 14.472], [-0.379, 9.465, 15.712], [4.311, 4.275, 19.026]]}, "run_times": ["melt and quench of 2 cells with the learned potential PET-MAD, 64 runs (168 atoms): 2,251 to 5,944 s each on 4 vCPUs (AMD EPYC, Intel Xeon).", "r²SCAN relaxation, 119 runs (168 atoms): 182 to 920 s each on 16 vCPUs (AMD EPYC, Intel Xeon).", "HSE06 single point, 4 runs (168 atoms): 528 to 928 s each on 16 vCPUs (AMD EPYC, Intel Xeon)."]}